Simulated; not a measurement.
{"formula": "Ga2SnGeS6", "space_group": "Fdd2", "property": "relaxed structure and ground state", "method": {"name": "HSEsol", "program": "dft", "in_general": "The crystal is relaxed with density functional theory in a plane-wave PAW code, using HSEsol, a hybrid of PBEsol with a quarter of exact exchange at short range, with spin. DFT starts from a learned potential's guess (PET-MAD or PET-OMat) where that lies near the starting structure, and from the starting structure too where the guess goes far. A few collinear magnetic orders are tried wherever a moment survives, and the relaxation keeps the starting symmetry unless such an order lowers it. All this is at 0 K, for perfectly ordered crystals, without zero-point energy, spin–orbit coupling, a Hubbard U or long-range dispersion forces. Here r²SCAN relaxes each crystal first and searches its magnetic orders. HSEsol then relaxes it again on a coarser k-mesh, and its energy is corrected to the usual mesh by the change that r²SCAN shows between the two. In HSE06, where we tested it, that leaves an error of about 2 meV per atom in an insulator, and up to 20 in a metal. Where both functionals give a crystal no moments and a gap of over 0.15 eV, and r²SCAN shows that the coarser mesh displaces its structure, that is corrected in the same way.", "caveats": ["HSEsol keeps HSE06's screening length, which HSE06's authors chose partly by its agreement with 13 solids' measured band gaps, and this crystal may have been among them."]}, "values": {"volume_Å3_per_atom": 23.55, "density_g_per_cm3": 3.69, "formation_energy_eV_per_atom": -0.574, "band_gap_eV": 2.05, "least_direct_gap_eV": 2.13, "magnetic_order": "none"}, "structure": {"cell": {"a": 7.156, "b": 44.821, "c": 11.748}, "sites": [["Ga", "16b", 0.0081, 0.1842, 0], ["Ga", "16b", 0.0272, 0.1337, 0.2297], ["Sn", "16b", 0.0432, 0.3263, 0.0951], ["Ge", "8a", 0, 0, 0.3107], ["Ge", "8a", 0, 0, 0.8014], ["S", "16b", -0.0027, 0.0402, 0.2045], ["S", "16b", 0.0123, 0.3699, 0.9211], ["S", "16b", -0.0022, 0.1437, 0.8939], ["S", "16b", 0.0067, 0.2545, 0.1729], ["S", "16b", 0.0169, 0.0394, 0.6875], ["S", "16b", 0.0942, 0.1811, 0.1832]], "relaxed_in": "HSEsol", "starting_structure": "a calculated one from the Materials Project", "before_relaxation": {"space_group": "Fdd2", "cell": {"a": 7.259, "b": 45.747, "c": 12.06}, "sites": [["Ga", "16b", 0.0099, 0.183, 0], ["Ga", "16b", 0.0344, 0.1339, 0.2278], ["Sn", "16b", 0.0325, 0.3236, 0.0823], ["Ge", "8a", 0, 0, 0.3041], ["Ge", "8a", 0, 0, 0.7956], ["S", "16b", 0.0023, 0.0402, 0.2004], ["S", "16b", 0.0024, 0.3684, 0.9187], ["S", "16b", 0.0046, 0.1435, 0.8942], ["S", "16b", 0.0065, 0.2548, 0.1655], ["S", "16b", 0.0135, 0.0392, 0.6837], ["S", "16b", 0.0911, 0.1813, 0.1804]]}}, "notes_on_the_results": {"notes": ["Relaxed Ga₂SnGeS₆: space group Fdd2, 40 atoms in the primitive cell, 23.55 Å³ per atom, 3.69 g/cm³", "Neighbours: Ga1 and Ga2 have 4 S at 2.20 to 2.32 Å [GaS₄ tetrahedron, angles 97 to 120°]. Sn has 7 S at 2.81 to 3.42 Å [1 more S at 3.77 Å]. Ge1 and Ge2 have 4 S at 2.19 to 2.27 Å [GeS₄ tetrahedron, angles 102 to 120°]. S1 and S5 have 1 Ge at 2.19 to 2.22 Å, 1 Ga at 2.26 to 2.32 Å (Ge–S–Ga 100 to 106°) and 1 Sn at 2.83 to 3.11 Å. S2 has 2 Ga at 2.27 Å (102° apart) and 2 Sn at 2.83 and 3.26 Å. S3 has 2 Ga at 2.20 and 2.24 Å (103° apart). S4 has 2 Ge at 2.26 and 2.27 Å (104° apart) and 1 Sn at 3.36 Å. S6 has 2 Ga at 2.24 and 2.25 Å (103° apart) and 1 Sn at 2.81 Å. The shortest Ga–Sn distance is 3.43 Å, Ga–Ga 3.47 Å, Ga–Ge 3.47 Å, Ge–Ge 3.58 Å and Sn–Ge 3.76 Å.", "DFT ends in this structure both from the starting structure and from a learned potential's guess. Those two relaxations were in r²SCAN, from whose result HSEsol went on.", "Formation energy: −0.574 eV per atom, from α-Ga (space group Cmce), grey Sn (space group Fd-3m), Ge (space group Fd-3m) and orthorhombic S₈ (space group Fddd).", "Magnetism: no moments.", "r²SCAN had relaxed the crystal to 24.42 Å³ per atom.", "Band gap (HSEsol): 2.05 eV, indirect, from a point near k = (0.29, 0, 0) to Γ. At their nearest, the two edges' k-points lie 0.25 Å⁻¹ apart. The least direct gap is 2.13 eV, at Γ. On this structure r²SCAN's gap is 1.54 eV, and its least direct gap is 1.58 eV. Here k is in the reciprocal axes of the conventional cell."]}, "run_times": {"this_calculation": ["The learned potential PET-MAD, first guess at the structure, which DFT may not use (40 atoms): 12 s on 4 vCPUs (Intel Xeon).", "r²SCAN single point, 4 runs (40 atoms): from 25 s (72 k-points) to 60 s (15 k-points, spin-polarised) on 16 vCPUs, summing to 2.8 min.", "r²SCAN single point (40 atoms, 9 k-points): 20 s on 4 vCPUs (AMD EPYC).", "r²SCAN relaxation, 2 runs (40 atoms, 7 steps): 43 s (9 k-points) and 57 s (15 k-points) on 16 vCPUs.", "HSEsol relaxation (40 atoms, 9 k-points, 8 steps): 16 min on 32 vCPUs (AMD EPYC).", "r²SCAN single point with band energies, 3 runs (40 atoms, 15 k-points): from 15 s (bands at 7 k-points) to 33 s (bands at 37 k-points) on 16 vCPUs (AMD EPYC), summing to 70 s.", "HSEsol single point with band energies (40 atoms, 9 k-points, bands at 1 k-point): 1.8 min on 32 vCPUs (AMD EPYC).", "Together these used 11 vCPU-hours."]}}